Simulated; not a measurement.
{"formula": "Mn2ZnC", "space_group": "R3m", "property": "magnetocrystalline anisotropy and orbital moments", "method": {"name": "r²SCAN with spin–orbit coupling, in the projected form, by second variation, summed by tetrahedra", "program": "dft", "known_error": "On 20 ferromagnetic metals in our tests, given their measured structures and orders, it had the measured easy direction for 16 and the anisotropy constant within a factor of two for 10, but another order can reverse its sign. r²SCAN has no unique form for spins that can tilt. On 60 random magnets with small cells, in the DFT code but with smearing, older PAW data and coarser k-meshes, the spin–orbit part in its multicollinear form, which we trust less, differed from the projected form's by a median of 21%, and had the other sign for 6. In the projected form, second variation came within 10% of self-consistent runs for 56 of the 58 of those that had both."}, "notes": ["The anisotropy is for 0 K, and includes the dipolar energy. We haven't tested the orbital moments against measurements.", "The remaining notes are on the crystal's structure and ground state.", "r²SCAN can give a metal moments that are too large, or that the real one lacks, and can choose the wrong order."], "caution": "The crystal's structure or ground state is in some doubt; see the notes after the results.", "values": {"anisotropy_constant_MJ_per_m3": 0.33, "anisotropy_energy_meV_per_magnetic_atom": 0.048, "easy_axis": "c", "direction_is_clear_of_the_k_point_error": true, "orbital_moments_μB": {"spins along c": {"Mn1": 0.014, "Mn2": 0.014}, "spins along a": {"Mn1": 0.012, "Mn2": 0.013}}}, "structure": {"cell": {"a": 2.862, "c": 19.278}, "sites": [["Mn", "3a", 0, 0, 0], ["Mn", "3a", 0, 0, 0.2215], ["Zn", "3a", 0, 0, 0.444], ["C", "3a", 0, 0, 0.6108]], "relaxed_in": "r²SCAN", "starting_structure": "a calculated one from the Alexandria database"}, "ground_state": {"method": "r²SCAN", "program": "dft", "energy_above_hull_meV_per_atom": 43, "magnetic_order": "antiferromagnetic", "kind_of_order_is_decided_in_this_method": false}, "notes_on_the_results": {"notes": ["In the calculated order, spins are parallel out to 3.95 Å, and opposed in all of the Mn1–Mn2 pairs at 4.27 Å and in none at 4.88 Å. An element's sites are numbered as they come in the structure. The real crystal's pattern can be another.", "Spin–orbit coupling is added to the collinear state by second variation. In r²SCAN the spin moments within atomic spheres are Mn1 ±2.56, Mn2 ±2.46, C ±0.28 μB.", "The easy axis is c. Spins at right angles to it, along a, cost 0.048 meV per magnetic atom more, so K = 0.334 MJ/m³, to within about 0.011 from the k-points and how they are summed.", "In meV per magnetic atom, the energy along a less that along c is made of +0.181 from spin–orbit coupling in second variation with smearing, −0.002 from removing the smearing and −0.131 from the dipolar fields between the atoms (without a sample's shape). Half the change in each element's spin–orbit energy is Mn +0.161, Zn +0.019, C +0.000. That splits what two elements cause together equally between them, and would add up to the first part if second order were exact.", "Orbital moments are means over a site's atoms, projected on orthogonalised (Löwdin) atomic orbitals, in second variation, and positive where parallel to the atom's spin.", "The dipolar part is summed over the spin density of the run without spin–orbit coupling. It leaves out each atom's field on itself, taking an atom to be all the points that lie nearest to it. With touching spheres as the atoms, it would be −0.126 meV per magnetic atom, in place of −0.131.", "In its projected form, r²SCAN sees the spin density only along the direction that is being tested, so a tilt of the spins away from that direction has no exchange field.", "The finest k-mesh has 3,872 points. The directions' energies are summed on it by tetrahedra, which have no smearing but converge more slowly with the k-mesh. The density, the spin and orbital moments and the elements' shares have a Gaussian smearing of 0.1 eV. The PAW data and the cutoff, of 528 eV, are the defaults of the DFT code.", "The remaining notes are on the crystal's structure and ground state.", "Another structure of this formula, one from OQMD in space group P6_3/mmc, lies 23 meV per atom below the crystal.", "The magnetic order is undecided, since the lowest states are too close to rank with confidence."]}, "run_times": {"this_property": ["r²SCAN single point (8 atoms, 484 k-points, spin-polarised): 30 s on 4 vCPUs (Intel Xeon).", "NumPy and SciPy, dipolar sum over the spin density: 7 s on 4 vCPUs (Intel Xeon).", "r²SCAN single point with force-theorem magnetic anisotropy, continued from the converged state, 2 runs (8 atoms, 484 k-points, spin-polarised): 1.9 min and 7.6 min (3,872-point k-mesh for the non-self-consistent bands) on 4 vCPUs (Intel Xeon).", "Together these used 41 vCPU-minutes."]}}